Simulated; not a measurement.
{"formula": "Rb4KTl3Br8", "space_group": "R-3m", "property": "relaxed structure and formation energy", "method": {"name": "r²SCAN+rVV10", "program": "our DFT code"}, "notes": ["A learned potential took the relaxation's first steps, and DFT finished it. No distortion of lower symmetry was looked for, except any that an order of spins or orbitals brings, so the crystal may be unstable against one.", "The values with spin–orbit coupling rest on a further run, with no atom moved. All the others leave it out. In our tests on six compounds, our DFT code and VASP differed by 0.01 eV per atom on average in the coupling's effect on the formation energy.", "The hull is built from a list of measured and predicted phases of these elements, in the same method. Most of those were relaxed by a learned potential and then loosely by DFT, which in a few left the potential's cell as it was.", "Without spin–orbit coupling, which lowers free atoms of Tl, Pb, Bi and Po, the cohesive energy is too high.", "A label such as Rb1 counts that element's sites, in the structure's order.", "The formation energy is relative to bcc Rb, bcc K, hcp Tl and solid Br₂.", "Our list of phases has no other structure of this formula, so none was compared.", "Without spin–orbit coupling, the gap in r²SCAN+rVV10 of a halide of Tl or Pb is typically about 10% too narrow.", "With spin–orbit coupling a gap in r²SCAN+rVV10 is usually too narrow, so it needn't be nearer the real one than the gap without."], "caution": "Some of these results are doubtful; see the notes after them.", "values": {"formation_energy_eV_per_atom": -1.58, "energy_above_hull_meV_per_atom": 18, "cohesive_energy_eV_per_atom": 3.03, "band_gap_eV": 3.84, "density_g_per_cm3": 4.47, "volume_Å3_per_atom": 37.9, "magnetic_order": "none", "formation_energy_with_spin_orbit_eV_per_atom": -1.546, "band_gap_with_spin_orbit_eV": 3.61, "dimensions_of_bonding": 3, "is_polar": false, "nearest_neighbours_Å": {"K–Br": 3.3, "Tl–Br": 3.33, "Rb–Br": 3.39}, "neighbours": {"Rb1": "6 Br at 3.42 Å [RbBr₆ octahedron]", "Rb2": "6 Br at 3.39 Å [RbBr₆ octahedron]", "K": "6 Br at 3.30 Å [KBr₆ octahedron]", "Tl": "6 Br at 3.33 Å [TlBr₆ octahedron]", "Br1": "3 Tl at 3.33 Å and 3 Rb at 3.39 Å", "Br2": "1 K at 3.30 Å, 2 Tl at 3.33 Å and 3 Rb (2 at 3.39 and 1 at 3.42 Å)"}, "lowest_mixture_of_other_formulas": [{"formula": "RbBr", "space_group": "Pm-3m", "share_of_atoms": 0.5, "formation_energy_eV_per_atom": -1.985, "structure_is_from": "the Materials Project"}, {"formula": "TlBr", "space_group": "Pm-3m", "share_of_atoms": 0.375, "formation_energy_eV_per_atom": -0.954, "structure_is_from": "the Materials Project"}, {"formula": "KBr", "space_group": "Fm-3m", "share_of_atoms": 0.125, "formation_energy_eV_per_atom": -1.979, "structure_is_from": "the Materials Project"}], "energy_above_that_mixture_meV_per_atom": 18}, "structure": {"cell": {"a": 9.511, "c": 23.224}, "sites": [["Rb", "3a", 0, 0, 0], ["Rb", "9e", 0.5, 0, 0], ["K", "3b", 0, 0, 0.5], ["Tl", "9d", 0.5, 0, 0.5], ["Br", "6c", 0, 0, 0.2478], ["Br", "18h", 0.1653, 0.8347, 0.5802]], "relaxed_in": "r²SCAN+rVV10", "before_relaxation": {"source": "a calculated one from the Alexandria database", "space_group": "R-3m", "cell": {"a": 9.728, "c": 23.751}, "sites": [["Rb", "3a", 0, 0, 0], ["Rb", "9e", 0.5, 0, 0], ["K", "3b", 0, 0, 0.5], ["Tl", "9d", 0.5, 0, 0.5], ["Br", "6c", 0, 0, 0.2478], ["Br", "18h", 0.1656, 0.8344, 0.5804]]}}, "notes_on_the_results": {"notes": ["Through its 6 Br, Tl shares edges with 4 Tl. That count leaves out Rb and K.", "The RbBr in the mixture lies 3 meV per atom below its usual form, which is in space group Fm-3m (COD 9009737).", "No moments survive from a start with parallel spins.", "Whether the band gap is direct is left open, since the calculated cell is nearly 4 copies of a smaller one, whose bands it folds together."], "on_the_method": {"known_error": "On compounds with a large volume per atom in our tests, it missed measured formation enthalpies by 0.06 eV per atom and volumes by 1.7% on average. Its competing phases and elements may have used any of our builds. Put on one zero, their energies agreed within 0.13 meV per atom in nine of ten, but about one magnetic run in fifty ended in another state."}}, "run_times": {"relaxation_and_ground_state": ["The learned potential PET-MAD, first guess at the structure, which DFT may not use (16 atoms): 16 s on 4 vCPUs (AMD EPYC).", "Our DFT code, r²SCAN+rVV10 single point, 2 runs (16 atoms, 16 k-points): 9 s and 16 s (spin-polarised) on 4 vCPUs.", "Our DFT code, r²SCAN+rVV10 relaxation, 2 runs (16 atoms): 6 s (16 k-points, 5 steps) and 6 s (4×4×4 k-mesh, 2 steps) on 16 vCPUs (AMD EPYC).", "Our DFT code, r²SCAN+rVV10 single point with band energies, 2 runs (16 atoms, 16 k-points): 6 s (bands at 27 k-points) and 7 s (bands at 31 k-points) on 16 vCPUs (AMD EPYC).", "Our DFT code, r²SCAN+rVV10 single point with band energies (16 atoms, 16 k-points, bands at 12 k-points): 12 s on 4 vCPUs (AMD EPYC).", "Our DFT code, r²SCAN+rVV10+SOC single point with band energies, 2 runs (16 atoms, 16 k-points): 6 s (bands at 8 k-points) and 13 s (with a search for the band edges over many further k-points) on 16 vCPUs (AMD EPYC).", "Together these used 15 vCPU-minutes."]}}